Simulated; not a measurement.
{"formula": "C6H4MoN6O8Zn2", "space_group": "I-42m", "property": "phonon spectrum", "method": {"name": "harmonic phonons by finite displacements in r²SCAN+rVV10", "program": "The DFT code for the forces and phonopy 4.13 for the interpolation, with our own scripts for the force constants and sums", "known_error": "In our tests of r²SCAN on insulators without moments, the highest optical frequency at Γ, without any longitudinal shift, was typically 1.3% from the measured one (91 crystals) and the entropy at 298 K 1.2% (62), with nine in ten within about 6 and 4%, but one soft polar mode was 30% too low."}, "notes": ["The force constants are from frozen waves at 4 distinct wavevectors, on a superlattice that is at least 18 Å across.", "The LO–TO splitting is from Born charges and ε∞ found by perturbation theory with r²SCAN.", "The sums over the modes are given whether or not the crystal survives to each temperature, and leave out anharmonicity and thermal expansion.", "An instability between the calculated wavevectors could be missed, as could a weak one to a uniform strain.", "The Debye temperature is that of a Debye spectrum with the same mean frequency, and can lie far from the usual one, which rests on the sound waves.", "Wavevectors q are in the reciprocal axes of the conventional cell. After ≡ comes the shortest equivalent one.", "The remaining notes are on the crystal's structure and ground state.", "The gap in r²SCAN+rVV10 is typically 20 to 30% too narrow, by our tests."], "caution": "Some of these results are doubtful; see the notes after them.", "structure": {"cell": {"a": 13.577, "c": 9.349}, "sites": [["Zn", "8f", 0.3052, 0, 0], ["Mo", "4d", 0, 0.5, 0.25], ["C", "8i", 0.1655, 0.1655, 0.0029], ["C", "16j", 0.1621, 0.2345, 0.7986], ["O", "16j", 0.0424, 0.4017, 0.1433], ["O", "16j", 0.0744, 0.1881, 0.2034], ["N", "8i", 0.141, 0.141, 0.1456], ["N", "16j", 0.1188, 0.2357, 0.9294], ["H", "16j", 0.1392, 0.2842, 0.7149]], "relaxed_in": "r²SCAN+rVV10", "starting_structure": "a measured one from the Crystallography Open Database"}, "values": {"has_imaginary_modes": null, "highest_frequency_cm-1": 3245, "optical_frequencies_at_gamma_cm-1": [32, 38, 38, 40, 50, 50, 58, 68, 68, 73, 74, 75, 75, 85, 88, 90, 90, 90, 100, 103, 112, 114, 114, 121, 124, 133, 133, 141, 149, 149, 170, 170, 181, 185, 189, 189, 197, 205, 205, 206, 215, 215, 215, 216, 221, 221, 225, 235, 254, 263, 291, 291, 292, 299, 317, 319, 324, 324, 324, 331, 351, 368, 368, 369, 381, 397, 397, 486, 486, 486, 487, 587, 590, 590, 594, 652, 652, 653, 654, 664, 664, 664, 667, 758, 758, 758, 758, 822, 822, 822, 824, 838, 840, 840, 841, 855, 855, 859, 896, 897, 897, 898, 913, 913, 916, 958, 965, 971, 972, 972, 974, 1049, 1049, 1049, 1049, 1132, 1133, 1133, 1134, 1213, 1217, 1219, 1219, 1220, 1221, 1221, 1222, 1332, 1334, 1334, 1336, 1382, 1388, 1388, 1388, 1402, 1402, 1403, 1403, 1490, 1497, 1497, 1498, 1498, 1507, 1507, 1510, 1537, 1543, 1543, 1547, 3228, 3228, 3228, 3228, 3244, 3244, 3244, 3245], "frequencies_at_zone_boundary_cm-1": {"q = (1/2, 1/2, 0)": [13, 19, 24, 28, 36, 41, 47, 50, 53, 54, 54, 70, 72, 73, 78, 82, 85, 86, 93, 97, 99, 100, 105, 106, 107, 120, 123, 123, 126, 135, 136, 154, 161, 165, 169, 182, 183, 192, 196, 196, 197, 205, 206, 212, 215, 217, 218, 220, 221, 228, 240, 252, 264, 291, 291, 294, 302, 314, 320, 323, 326, 327, 328, 351, 367, 368, 370, 382, 395, 397, 486, 486, 487, 487, 587, 590, 591, 593, 652, 653, 653, 653, 664, 664, 666, 667, 757, 758, 758, 759, 822, 823, 823, 824, 839, 839, 841, 842, 853, 857, 859, 893, 897, 898, 899, 912, 919, 943, 958, 965, 972, 973, 973, 973, 1048, 1049, 1049, 1050, 1131, 1132, 1133, 1135, 1214, 1215, 1218, 1221, 1221, 1222, 1222, 1223, 1332, 1334, 1334, 1337, 1384, 1384, 1388, 1392, 1402, 1403, 1403, 1403, 1490, 1497, 1497, 1498, 1498, 1504, 1512, 1519, 1537, 1543, 1544, 1547, 3228, 3228, 3228, 3229, 3244, 3244, 3244, 3244], "q = (1/2, 0, 1/2)": [16, 28, 30, 36, 40, 43, 47, 49, 53, 58, 60, 64, 68, 71, 73, 80, 83, 87, 88, 88, 100, 104, 106, 108, 114, 120, 122, 124, 124, 135, 137, 144, 161, 165, 169, 184, 190, 192, 195, 195, 197, 202, 204, 214, 215, 217, 218, 220, 221, 234, 235, 239, 265, 291, 292, 299, 305, 308, 324, 325, 326, 328, 335, 335, 373, 374, 377, 377, 392, 392, 486, 486, 486, 487, 587, 590, 590, 593, 653, 653, 653, 653, 664, 665, 665, 667, 758, 758, 758, 758, 822, 823, 823, 824, 839, 840, 840, 843, 857, 857, 890, 893, 896, 899, 902, 903, 917, 925, 962, 962, 972, 972, 973, 973, 1048, 1049, 1049, 1050, 1130, 1132, 1133, 1136, 1217, 1219, 1219, 1219, 1220, 1221, 1222, 1224, 1332, 1334, 1334, 1337, 1387, 1389, 1392, 1398, 1402, 1402, 1403, 1403, 1491, 1497, 1497, 1498, 1498, 1506, 1508, 1512, 1537, 1543, 1544, 1547, 3228, 3228, 3228, 3228, 3244, 3244, 3244, 3244], "q = (0, 0, 1) ≡ (1, 0, 0)": [26, 26, 29, 35, 35, 42, 52, 53, 53, 56, 61, 63, 63, 70, 71, 71, 83, 88, 92, 92, 99, 110, 110, 111, 116, 116, 117, 133, 133, 139, 139, 144, 144, 167, 167, 178, 193, 194, 194, 196, 196, 200, 207, 216, 216, 216, 219, 220, 229, 229, 235, 237, 274, 289, 292, 292, 302, 317, 321, 324, 324, 326, 328, 351, 365, 369, 369, 385, 395, 395, 486, 486, 486, 488, 588, 590, 590, 593, 652, 653, 654, 654, 663, 665, 665, 667, 757, 757, 758, 759, 822, 822, 823, 825, 839, 839, 840, 843, 853, 857, 857, 897, 897, 898, 899, 925, 926, 926, 958, 965, 972, 972, 972, 973, 1048, 1049, 1049, 1050, 1131, 1131, 1132, 1137, 1214, 1214, 1217, 1221, 1222, 1222, 1222, 1225, 1332, 1334, 1334, 1337, 1384, 1384, 1389, 1393, 1402, 1403, 1403, 1403, 1492, 1497, 1497, 1498, 1498, 1506, 1506, 1520, 1537, 1543, 1543, 1547, 3228, 3228, 3228, 3229, 3244, 3244, 3244, 3244]}, "dispersion_cm-1": {"(ζ, 0, 0)": {"ζ = 0": [0, 0, 0, 32, 38, 38, 40, 50, 50, 58, 68, 68, 73, 74, 75, 76, 85, 87, "…", 3228, 3228, 3244, 3244, 3244, 3245], "ζ = 1/2*": [18, 29, 31, 32, 37, 40, 41, 47, 51, 59, 60, 61, 69, 71, 78, "…", 3228, 3229, 3244, 3244, 3244, 3244], "ζ = 1": [26, 26, 29, 35, 35, 42, 52, 53, 53, 56, 61, 63, 63, 70, 71, 71, 83, 88, 92, 92, 99, "…", 1547, 3228, 3228, 3228, 3229, 3244, 3244, 3244, 3244]}, "(ζ, ζ, 0)": {"ζ = 0": [0, 0, 0, 32, 38, 38, 40, 50, 50, 58, 68, 68, 73, 74, 75, 76, 85, 87, "…", 3228, 3228, 3244, 3244, 3244, 3245], "ζ = 1/4*": [7, 13, 29, 31, 35, 37, 45, 45, 51, 59, 59, 68, 69, 75, 79, 80, "…", 3229, 3244, 3244, 3244, 3244], "ζ = 1/2": [13, 19, 24, 28, 36, 41, 47, 50, 53, 54, 54, 70, 72, 73, 78, 82, "…", 3228, 3229, 3244, 3244, 3244, 3244]}, "(0, 0, ζ)": {"ζ = 0": [0, 0, 0, 32, 38, 38, 40, 50, 50, 59, 68, 68, 73, 74, 75, 75, 86, 87, 90, 90, 90, 100, "…", 3228, 3228, 3244, 3244, 3244, 3245], "ζ = 1/2*": [21, 21, 27, 38, 39, 41, 41, 51, 51, 59, 63, 64, 64, 77, 77, 80, 82, 83, 88, 88, 94, "…", 3228, 3229, 3244, 3244, 3244, 3244], "ζ = 1": [26, 26, 29, 35, 35, 42, 52, 53, 53, 56, 61, 63, 63, 70, 71, 71, 83, 88, 92, 92, 99, "…", 1547, 3228, 3228, 3228, 3229, 3244, 3244, 3244, 3244]}}, "density_of_states": {"bin_width_cm-1": 200, "percent_of_modes": [25, 18, 5, 7, 15, 5, 10, 10, 0, 0, 0, 0, 0, 0, 0, 0, 5]}, "mean_frequency_cm-1": 776, "mean_frequency_by_element_cm-1": {"Zn": 182, "Mo": 300, "C": 876, "O": 449, "N": 808, "H": 1649}, "debye_temperature_of_the_mean_frequency_K": 1489, "widest_gap_cm-1": 1680, "branch_groups": [{"branches": 35, "range_cm-1": [0, 170], "kinetic_energy_percent": {"O": 47, "C": 15, "Zn": 15, "N": 14}}, {"branches": 17, "range_cm-1": [178, 254], "kinetic_energy_percent": {"O": 26, "Zn": 26, "N": 20, "C": 20}}, {"branches": 1, "range_cm-1": [263, 274], "kinetic_energy_percent": {"C": 42, "Zn": 21, "N": 19, "O": 10}}, {"branches": 11, "range_cm-1": [289, 351], "kinetic_energy_percent": {"O": 49, "C": 17, "Zn": 15, "N": 12}}, {"branches": 6, "range_cm-1": [365, 397], "kinetic_energy_percent": {"O": 78, "Mo": 14}}, {"branches": 4, "range_cm-1": [486, 488], "kinetic_energy_percent": {"O": 49, "C": 25, "N": 23}}, {"branches": 4, "range_cm-1": [586, 594], "kinetic_energy_percent": {"N": 43, "O": 38, "C": 16}}, {"branches": 4, "range_cm-1": [652, 654], "kinetic_energy_percent": {"C": 43, "N": 34, "H": 22}}, {"branches": 4, "range_cm-1": [663, 667], "kinetic_energy_percent": {"N": 67, "C": 27}}, {"branches": 4, "range_cm-1": [757, 759], "kinetic_energy_percent": {"N": 60, "C": 28, "O": 10}}, {"branches": 4, "range_cm-1": [822, 825], "kinetic_energy_percent": {"H": 78, "C": 16}}, {"branches": 4, "range_cm-1": [838, 843], "kinetic_energy_percent": {"O": 65, "N": 25}}, {"branches": 10, "range_cm-1": [853, 943], "kinetic_energy_percent": {"O": 48, "H": 28, "C": 13, "Mo": 10}}, {"branches": 6, "range_cm-1": [958, 974], "kinetic_energy_percent": {"C": 40, "O": 34, "N": 23}}, {"branches": 4, "range_cm-1": [1048, 1050], "kinetic_energy_percent": {"N": 48, "H": 35, "C": 12}}, {"branches": 4, "range_cm-1": [1130, 1137], "kinetic_energy_percent": {"H": 37, "C": 32, "N": 24}}, {"branches": 8, "range_cm-1": [1213, 1225], "kinetic_energy_percent": {"N": 43, "H": 32, "C": 23}}, {"branches": 4, "range_cm-1": [1332, 1337], "kinetic_energy_percent": {"C": 39, "N": 33, "O": 28}}, {"branches": 8, "range_cm-1": [1382, 1408], "kinetic_energy_percent": {"C": 51, "N": 30, "H": 15}}, {"branches": 8, "range_cm-1": [1490, 1520], "kinetic_energy_percent": {"C": 44, "N": 33, "H": 12, "O": 12}}, {"branches": 4, "range_cm-1": [1537, 1548], "kinetic_energy_percent": {"N": 47, "C": 37, "O": 10}}, {"branches": 4, "range_cm-1": [3228, 3229], "kinetic_energy_percent": {"H": 91}}, {"branches": 4, "range_cm-1": [3244, 3245], "kinetic_energy_percent": {"H": 90}}], "zero_point_energy_meV_per_atom": 144.4, "vibrational_free_energy_meV_per_atom": {"50 K": 144, "100 K": 142, "200 K": 132, "298 K": 118, "600 K": 49, "1000 K": -87}, "vibrational_entropy_J_per_K_mol_atoms": {"50 K": 2.5, "100 K": 6.0, "200 K": 11.7, "298 K": 16.3, "600 K": 27.3, "1000 K": 37.6}, "isochoric_heat_capacity_J_per_K_mol_atoms": {"50 K": 3.5, "100 K": 6.5, "200 K": 10.1, "298 K": 12.9, "600 K": 18.5, "1000 K": 21.6}, "isochoric_specific_heat_at_298_K_J_per_g_K": 0.675, "mean_on_site_force_constant_N_per_m": {"Zn": 174, "Mo": 1005, "C": 813, "O": 336, "N": 740, "H": 231}, "rms_displacement_along_one_axis_at_298_K_Å": null, "rms_displacement_along_one_axis_at_0_K_Å": null, "rms_displacement_by_axis_at_298_K_Å": null}, "ground_state": {"method": "r²SCAN+rVV10", "program": "dft", "energy_above_hull_meV_per_atom": 407, "magnetic_order": "none"}, "notes_on_the_results": {"notes": ["No mode is imaginary at the wavevectors that were calculated. Between them the interpolation dips to 6i cm⁻¹ in a few modes, which is probably its own error.", "The mode of 16 cm⁻¹ at q = (1/2, 0, 1/2) is within the calculation's noise of zero, and so might be imaginary.", "The optical frequencies at Γ are without the shift of the longitudinal modes, which takes none above the highest.", "The zone's boundary is listed only where a wave doubles the cell. The softest mode there has 30% of its kinetic energy on Zn, 26% on O, 25% on Mo and 10% on N, and moves the atoms mostly perpendicular to c.", "The displacements are unsettled and may be far off, and the sums at 50 to 200 K are less sure than the rest, since they rest on the longest waves, which the interpolation makes too soft.", "The dispersion's lines are in the reciprocal axes of the conventional cell, and run from Γ up to the wave that doubles the primitive cell. A point with * is interpolated, which is least sure for the lowest branches, and can make a real mode imaginary. At ζ = 0 the longitudinal modes have their shift for that direction. Here the interpolation may well make the lowest modes too soft. Only the lowest and the highest modes are listed, and … stands for the rest.", "The remaining notes are on the crystal's structure and ground state.", "The crystal's relaxation moved far from the starting structure.", "Its volume ends 7% smaller and its cell's c ends 7% shorter than in the measured structure from which it began."]}, "run_times": {"this_property": ["r²SCAN+rVV10 single point, 191 runs: from 20 s (54 atoms, 24 k-points) to 2.4 min (108 atoms, 12 k-points) on 16 vCPUs, summing to 2.7 h.", "r²SCAN DFPT permittivity and Born charges with their ground state (54 atoms, 3×3×3 k-mesh, further k-points of its own for the field's response): 48 s on 16 vCPUs (Intel Xeon).", "phonopy, phonon spectrum and thermal properties from given force constants (54 atoms): 38 s on 4 vCPUs (Intel Xeon).", "phonopy, phonon density of states from given force constants (54 atoms): 8 s on 4 vCPUs (AMD EPYC).", "phonopy, phonon dispersion from given force constants (54 atoms): 4 s on 4 vCPUs (AMD EPYC).", "Together these used 43 vCPU-hours."]}}